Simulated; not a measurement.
{"formula": "K3GaBi2", "space_group": "Ibam", "property": "band gap", "method": {"name": "HSE06, without phonons or spin–orbit coupling, but for the values that name the coupling", "program": "dft", "known_error": "In our tests on 56 compounds of Tl, Pb or Bi, HSE06 without spin–orbit coupling missed the measured gap by 0.5 eV on average, and was usually too wide."}, "notes": ["HSE06's band edges were sought on its k-mesh, at points where the ground state's bands lie at or near their edges, and where its own levels pointed to a narrower gap. So a place that symmetry doesn't fix is usually taken from those bands, and is only rough.", "The change that spin–orbit coupling makes to the gap is from HSE06 made self-consistent with it.", "The gap with the coupling is the one to compare with measurement.", "In our tests on 16 gaps under 4 eV, HSE06 with the coupling was 0.2 eV narrower than measured on average, and it can be 1 eV narrower in an ionic crystal.", "Coordinates of k are in the reciprocal axes of the conventional cell.", "The remaining notes are on the crystal's structure and ground state.", "The ground state's two gaps alone don't show whether spin–orbit coupling has inverted the bands."], "caution": "Some of these results are doubtful; see the notes after them.", "structure": {"cell": {"a": 8.753, "b": 14.612, "c": 7.405}, "sites": [["K", "4a", 0, 0, 0.25], ["K", "8j", 0.1847, 0.3269, 0], ["Ga", "4b", 0.5, 0, 0.25], ["Bi", "8j", 0.1888, 0.5929, 0]], "relaxed_in": "r²SCAN+rVV10", "starting_structure": "a calculated one from the Open Quantum Materials Database"}, "values": {"band_gap_eV": 0.58, "gap_type": "indirect, but nearly direct", "valence_top_at": "near k = (0, 0, 0.25)", "conduction_bottom_at": "Γ", "least_direct_gap_eV": 0.6, "least_direct_gap_at": "Γ", "band_gap_with_spin_orbit_eV": 0.08, "gap_type_with_spin_orbit": "direct, or nearly so", "least_direct_gap_with_spin_orbit_eV": 0.08}, "ground_state": {"method": "r²SCAN+rVV10", "program": "dft", "energy_above_hull_meV_per_atom": 21, "band_gap_eV": 0.44, "band_gap_with_spin_orbit_eV": 0.06, "magnetic_order": "none"}, "notes_on_the_results": {"notes": ["At their nearest, the two edges' k-points lie 0.21 Å⁻¹ apart.", "In so narrow a gap the coupling may have inverted the bands, which this calculation doesn't check."]}, "run_times": {"this_property": ["HSE06 single point with band energies, 3 runs (12 atoms): from 29 s (16 k-points, bands at 6 k-points) to 49 s (32 k-points, bands at 6 k-points) on 16 vCPUs (Intel Xeon), summing to 1.9 min.", "HSE06+SOC single point with band energies, 2 runs (12 atoms, 3×3×3 k-mesh): 2.7 min (bands at 4 k-points) and 4.2 min (bands at 1 k-point) on 32 vCPUs (Intel Xeon).", "Together these used 4.1 vCPU-hours."]}}